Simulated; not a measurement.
{"film": "amorphous In–Ga–Zn oxide (In:Ga:Zn = 2:1:2)", "defect": "one added Cl", "series": "Added Cl atoms in amorphous In–Ga–Zn oxide (In:Ga:Zn = 2:1:2), from site to site", "method": "Plane-wave PAW DFT in our DFT code, at the one k-point (¼, ¼, ¼) and at the film's own fixed lattice. r²SCAN found the structures, with the middle of a smooth cutoff at 330 eV in the searches and then at 540 eV. HSE06, DD-PBE0 and HISS are single points at those structures, at 510 eV. DD-PBE0 has 1/ε∞ = 0.265 of exact exchange, by the film's calculated ε∞, and HISS is a double range-separated hybrid. An even number of electrons was relaxed without spin, and then tested for a lower magnetic state in r²SCAN, but not in the hybrids. \"HSE06, relaxed\" is no single point, but has each structure converged again in HSE06. At each charge DFT relaxed starting structures about the site. Where a first round of those gave a form of the wanted sort, with an even number of electrons, a learned potential proposed more. The lowest form of that sort was taken, which needn't be the lowest in the cell. Where hops were searched, it then settled, step by step, into any lower minimum that it reaches with its charge kept, either over less than 0.2 eV or, if that minimum is no hop away, by a way no higher than its lowest hop. The film wasn't annealed about it. Only the ion Cl⁻ was searched, between the film's atoms or in the place of an O that it pushes out. The first starts lay within about 3.5 Å of the chosen O, and were followed wherever they relaxed to. A formation energy has the Fermi level at the same method's conduction edge, counts Cl from ½Cl₂ at rest, and has Kumagai and Oba's correction for a charge's images. The edges are from a 2×2×2 mesh through Γ. Electrons that spread over more than a quarter of the atoms are the band's, and give no value. Atoms' charges and spins, lengths and harmonic wavenumbers are r²SCAN's, the last with all but the defect's own atoms held. A free energy adds the ideal gases, those atoms' modes and an O₂'s spin states, less the chosen O's three modes for each O of the film that those atoms include or replace, and no other change in the film's vibrations or edges. To see whether the glass itself had relaxed, each of r²SCAN's forms was undone and relaxed, which can miss a gain. A form one hop away wasn't, and may include one. It's the end of a hop that was recorded, and others may end lower. In, Ga and Zn count as bonded to O, F or N within 2.65, 2.35 and 2.5 Å, and to Cl within 0.35 more. Two anions are bonded within 2.1 Å, or 2.3 with Cl. A metal's count of O leaves out an added O₂. Its bond to O is broken or made if it passes that length by 0.15 Å on both sides. Coordinates are in Å from the middle of the defect's anions, or from the O that has most of a lone hole, as are a form's distances to the chosen site and to other forms. The film's change leaves out any atom that is added or taken out, with its bonds.", "film's_making": "The film is modelled by 7 cubic, periodic and stoichiometric cells of 161 atoms, with no surface and no hydrogen of their own. A learned potential cooled each from a melt, at 10 K/ps from 1,900 to 700 K, at no pressure. 1 more of this film's cells was dropped for beginning to crystallise. r²SCAN relaxed the cells to zero pressure, though a cube keeps a shear stress of about 1 GPa, and aged them: it put a vacancy (neutral, and +2) or a proton at each O, or a hydride beside each metal atom, relaxed, undid that and relaxed again, and kept any form that was over 0.04 eV lower with no O–O or metal–metal bond. A wider search can still find lower ones. A sputtered or ALD film isn't made so, and its structure may differ.", "known_errors": "At 30 sites of ten such defects in three compositions, r²SCAN's search was repeated with up to twice the starts and other random shakes. Of their 55 forms, 51 kept their energy within 0.05 eV. The other four differed by 0.3 to 0.5 eV (20 to 35% of r²SCAN's mean gap), two each way, so a search can miss a lower form. In cells four times as large, relaxed again in r²SCAN at the lower cutoff and with no new search, 55 formation energies moved by 0.13 eV, and 39 levels by 0.12 (root mean squares; both about 9% of that gap). Those of charged added O, of two holes and of two trapped electrons moved by up to 0.5. At the same structures, 16 r²SCAN levels differed in VASP by 0.04 eV, and 47 formation energies by 0.08 (root mean squares; 3 and 6% of that gap).", "lab_check": "No energy or level of this defect in an amorphous film was compared with a measurement, so those and their trends with composition are unchecked. In crystals, the enthalpies of making ZnCl₂, GaCl₃ and InCl₃ from their metals' oxides and Cl₂, with O₂ given off, were compared with measured ones, at 298 K and with r²SCAN's harmonic modes. HSE06's were 0.06 eV off for each Cl (a root mean square; 25% of these small enthalpies), within our bar of 0.2 eV, r²SCAN's 28%, DD-PBE0's 24% and HISS's 9%. HSE06's changes between metals were off by 12% of the measured changes, within our bar of 50%. None has dispersion, which would lower these open crystals, so errors may cancel there. HSE06's gap of amorphous InGaZnO₄ is 21% under measured ones, and DD-PBE0's and HISS's are 8 to 9% over.", "cell": {"atoms": "In28 Ga14 Zn28 O91", "side_Å": 12.82, "film's_density_g/cm³": 6.03}, "site": "cell 6, site 87, an O that was chosen at random, apart from its cell's others", "cell's_gap_eV": {"r²SCAN": 1.3, "HSE06": 2.38, "DD-PBE0": 3.22, "HISS": 3.32, "HSE06, relaxed": 2.44}, "calculated_static_permittivity_in_the_correction": 13.2, "charges": [{"charge": "−1", "starting_structures": "54", "it_is": "a chloride ion", "its_anions": [{"atom": "Cl", "its_metals_(and_how_many_O_each_has)": "Zn at 2.33 Å (4 O), In at 2.78 Å (4 O)", "Bader_charge_e": -0.68}], "from_the_chosen_site_Å": 6.27, "film's_change": {"furthest_move": "O by 0.78 Å", "move_over_0.5_Å": "3 O", "bonds_made": "1 In–O"}, "atoms_within_3.5_Å_xyz": "Cl 0.00 0.00 0.00; Zn 1.85 0.95 1.04; In -2.13 -1.42 -1.08; O -2.33 0.50 -1.78; O 2.29 1.73 -0.93; O 0.52 -2.90 0.86; Zn 0.76 -2.80 -1.04; In 2.04 0.31 -2.39; O 1.66 -1.66 -2.28; O 0.60 1.82 2.72; O 2.91 -0.62 1.60; Ga 2.04 -2.28 1.58", "its_own_atoms'_wavenumbers_cm⁻¹": [242, 128, 100], "formation_energy_eV": {"r²SCAN": -1.3, "HSE06": -1.05, "DD-PBE0": -1.44, "HISS": -1.49, "HSE06, relaxed": -1.1}, "of_which_the_images'_correction_in_r²SCAN_eV": 0.09, "to_add_for_a_free_energy_eV": {"against": "1 bar of Cl₂", "100 °C": 0.31}}], "note_on_the_runs": "A run of rough relaxations has up to four, with the time of all and the steps of the longest.", "run_times": ["rough r²SCAN relaxations of a search, in our DFT code, 16 runs (161 to 162 atoms): 130 to 1,588 s each on 4 vCPUs (AMD EPYC, Intel Xeon).", "relaxations with a learned potential, and not DFT (162 atoms): 8 s on one shared H100.", "r²SCAN relaxation and single point, in our DFT code, 2 runs (161 to 162 atoms): 419 to 459 s each on 8 vCPUs (Intel Xeon).", "single points in HSE06, DD-PBE0, HISS, with the search for lower states, in our DFT code (162 atoms): 63 s on one H100.", "HSE06 relaxation and single point, in our DFT code (162 atoms): 32 s on one H100.", "r²SCAN force constants by finite differences, in our DFT code, 2 runs (161 to 162 atoms): 263 to 281 s each on 8 vCPUs (AMD EPYC, Intel Xeon).", "the molecule Cl₂ in each method, with its modes, in our DFT code (2 atoms): 120 s on 8 vCPUs (AMD EPYC).", "rough r²SCAN relaxations of a search, in our DFT code (161 atoms): 39 s on 8 vCPUs (AMD EPYC).", "r²SCAN relaxation and single point, in our DFT code (161 atoms): 12 s on one H200.", "single points in HSE06, DD-PBE0, HISS, with the search for lower states, in our DFT code (161 atoms): 44 s on one H200.", "HSE06 relaxation and single point, in our DFT code (161 atoms): 20 s on one H200.", "single points in r²SCAN, HSE06, DD-PBE0, HISS, with the search for lower states, in our DFT code (161 atoms): 153 s on one H200.", "single points in HSE06, with the search for lower states, in our DFT code (161 atoms): 38 s on one H200."]}